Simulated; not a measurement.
{"formula": "Sr3Cu2Sc2O5S2", "space_group": "I4/mmm", "property": "relaxed structure and ground state", "method": {"name": "optB86b-vdW", "program": "VASP 6.6.1", "in_general": "The crystal is relaxed with density functional theory in VASP, a plane-wave PAW code, using optB86b-vdW, a nonlocal van der Waals functional, with spin. DFT starts from a learned potential's guess (PET-MAD or PET-OMat) where that lies near the starting structure, and from the starting structure too where the guess goes far. A few collinear magnetic orders are tried wherever a moment survives, and the relaxation keeps the starting symmetry unless such an order lowers it. All this is at 0 K, for perfectly ordered crystals, without zero-point energy, spin–orbit coupling or a Hubbard U. VASP gives the energies, forces and stresses, and our own optimiser moves the atoms and the cell, with the stress corrected for the finite cutoff."}, "structure": {"cell": {"a": 4.07, "c": 25.735}, "sites": [["Sr", "2a", 0, 0, 0], ["Sr", "4e", 0, 0, 0.1452], ["Cu", "4d", 0, 0.5, 0.25], ["Sc", "4e", 0, 0, 0.4231], ["O", "2b", 0, 0, 0.5], ["O", "8g", 0, 0.5, 0.0869], ["S", "4e", 0, 0, 0.3018]], "relaxed_in": "optB86b-vdW", "starting_structure": "a measured one from the Crystallography Open Database", "before_relaxation": {"space_group": "I4/mmm", "cell": {"a": 4.076, "c": 25.985}, "sites": [["Sr", "2a", 0, 0, 0], ["Sr", "4e", 0, 0, 0.1431], ["Cu", "4d", 0, 0.5, 0.25], ["Sc", "4e", 0, 0, 0.427], ["O", "2b", 0, 0, 0.5], ["O", "8g", 0, 0.5, 0.087], ["S", "4e", 0, 0, 0.305]]}}, "values": {"volume_Å3_per_atom": 15.22, "density_g_per_cm3": 4.86, "formation_energy_eV_per_atom": -2.592, "band_gap_eV": 1.87, "least_direct_gap_eV": 1.87, "magnetic_order": "none"}, "measured": ["Measured at an unlisted temperature: a = 4.076 Å and c = 25.985 Å (Otzschi et al., Journal of Low Temperature Physics 117, 729, 1999; COD 1521707). The relaxed volume is 1.2% smaller. In the measured cell, the relaxed fractional coordinates put every atom within 0.11 Å of its measured place."], "notes_on_the_results": {"notes": ["Relaxed Sr₃Cu₂Sc₂O₅S₂: space group I4/mmm, 14 atoms in the primitive cell, 15.22 Å³ per atom, 4.86 g/cm³", "Neighbours: Sr1 has 12 O (4 at 2.88 and 8 at 3.02 Å) [SrO₁₂ cuboctahedron]. Sr2 has 4 O at 2.53 Å and 4 S at 3.18 Å. Cu has 4 S at 2.43 Å and 4 Cu at 2.88 Å [CuS₄ tetrahedron, angles 107 to 114°]. Sc has 5 O (1 at 1.98 and 4 at 2.05 Å) and 1 S at 3.12 Å. O1 has 2 Sc at 1.98 Å (180° apart) and 4 Sr at 2.88 Å. O2 has 2 Sc at 2.05 Å (166° apart) and 4 Sr (2 at 2.53 and 2 at 3.02 Å). S has 4 Cu at 2.43 Å, 1 Sc at 3.12 Å and 4 Sr at 3.18 Å. The shortest Sr–Sc distance is 3.37 Å, Sr–Cu 3.38 Å, Sr–Sr 3.74 Å and Sc–Sc 3.96 Å.", "Formation energy: −2.592 eV per atom, from fcc Sr (space group Fm-3m), fcc Cu (space group Fm-3m), hcp Sc (space group P6_3/mmc), O₂ molecules and orthorhombic S₈ (space group Fddd).", "Magnetism: no moments survive from a start with parallel spins.", "Band gap (optB86b-vdW): 1.87 eV, direct, at Γ."]}, "run_times": {"this_calculation": ["VASP, optB86b-vdW single point, 2 runs (14 atoms): 51 s (25 k-points, spin-polarised, light settings) and 96 s (128 k-points) on 16 vCPUs (Intel Xeon).", "The learned potential PET-OMat, finite-difference Hessian to precondition DFT's relaxation (14 atoms): 9 s on 4 vCPUs (Intel Xeon).", "VASP, optB86b-vdW relaxation (14 atoms, 25 k-points, 3 steps): 2.0 min on 16 vCPUs (Intel Xeon).", "VASP, optB86b-vdW single point with band energies (14 atoms, 49 k-points, bands at 47 k-points): 2.1 min on 16 vCPUs (Intel Xeon).", "Together these used 1.8 vCPU-hours."]}}